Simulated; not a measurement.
{"material": "amorphous SiO₂/largely crystalline HfO₂ with an oxide layer of 50% Ga and 50% Sr", "family": "dipole layers between amorphous silica and largely crystalline hafnia", "design": {"dopant": "Sr", "codopant": "Ga", "share": 50}, "added_cations_1e14_per_cm2": {"Ga": 3.63, "Sr": 3.63}, "method": "Learned potentials made this structure. NEP89 quenched the two films, and PET-MAD relaxed them, and then, with every mass set to 25 u, melted the middle of the stack at 5000 K, held it at 3200 K for 4.5 ps, cooled it to 1400 K in 9 ps and then to 100 K, and relaxed it. r²SCAN at 500 eV (PAW, Γ point, dipole correction) then relaxed it for up to 12 steps, towards 0.12 eV/Å. Atoms tagged 0 stayed where the potentials put them, and those tagged 2 moved as one body. The undoped stacks' and crystalline oxides' values were calculated beforehand in the DFT code, with the same PAW files. A threshold shift is the vacuum step of a blank, which is the same stack with a layer of HfO₂, less this stack's.", "check_against_measurements": "This method missed its check: for six elements, differences between mean shifts were 0.32 V off, where 0.25 was allowed and predicting no change gives 0.44. That supports a large change's direction, and not its size. The other quantities are unchecked. No measured shift was compared for Ga. Measured with Sr alone, in other stacks: the most negative of five caps of unknown dose (Kirsch et al., Applied Physics Letters, 2008), whose shifts were 0.25 to 0.6 V in size (Sivasubramani et al., VLSI Symposium 2007).", "limits": "There is no silicon channel, gate metal or fixed charge, and the layer was put at the interface by hand. The potentials have no explicit long-range electrostatics. PET-MAD's energies favour large dipoles more than r²SCAN's do, so it probably exaggerates differences between layers. The slab's free faces can set its gap. The melt's height is fixed by an assumed volume for each oxide, which the added thickness mostly repeats.", "note": "This is one small glass. Its step scatters from glass to glass by 0.6 to 1.2 V, depending on the layer, so only the mean of many is a prediction. A state's shares are as the DFT code divides it among the atoms, and another division would give other shares.", "zero_of_the_shifts": "The blank only adds HfO₂ to HfO₂, which should shift nothing, yet its vacuum step lies 0.26 ± 0.05 V from that of the stack with no layer, for an unknown cause. So the zero of these shifts is unsure by about that much, and those from the blank were mostly more negative than the measured ones.", "threshold_shift_of_all_cells_V": {"mean": -0.615, "standard_error": 0.08, "cells": 128, "mean_from_the_stack_with_no_layer": -0.35}, "r2SCAN": {"vacuum_step_hafnia_less_silica_eV": -0.547, "slab_gap_eV": 4.064, "highest_filled_state_shares": {"Si": 0.0, "O": 0.95, "Hf": 0.05, "Ga": 0.0, "Sr": 0.0}, "lowest_empty_state_shares": {"Si": 0.26, "O": 0.61, "Hf": 0.02, "Ga": 0.08, "Sr": 0.03}, "threshold_shift_V": -1.236, "largest_force_left_eV_per_angstrom": 0.086, "dopants": {"Ga": {"effective_coordination_number": 3.96, "oxygen_bond_angstrom": 1.85, "share_of_its_oxygens_on_Si": 0.53, "share_of_its_oxygens_on_Hf": 0.4}, "Sr": {"effective_coordination_number": 5.67, "oxygen_bond_angstrom": 2.562, "share_of_its_oxygens_on_Si": 0.71, "share_of_its_oxygens_on_Hf": 0.38}}, "Si_O_Si_bridges": 39, "oxygens_on_one_Si": 17, "O_O_bonds": 0}, "structure_from_the_learned_potentials": {"cell_angstrom": [10.5, 10.5, 29.0], "elements": "Si Si Si O O Si O Si O O O O O Si O Si O Si O O O Si O O Si O O O O O Si Si Si O Si Si O Si O O O O Si O Si O O O O O Si Si O O O Si Si O O O Si O O Si O O O O O O O O O O Hf O Hf Hf Hf O O Hf O O O O O O Hf Hf O Hf Hf O O Hf Hf O O Hf Hf Hf O O O Hf O Hf O Hf Hf O O O O O Hf O O Hf O O O O O O O O O O Hf O O O O O Hf O O Hf O O O Hf O Ga Sr O Ga O O Ga Sr Ga O O O O Sr O O Sr", "tags": "011111111000010101011101111100100011001111100111110000000001000010010111211122221121122112212122121221212111221211121122111121211211222121222221111111111111111111", "positions_angstrom": [[6.223, 4.49, 6.572], [6.122, 4.122, 9.678], [8.419, 2.738, 10.704], [4.916, 5.637, 12.561], [2.478, 9.759, 13.973], [1.938, 4.653, 10.886], [0.038, 7.332, 10.659], [2.399, 0.073, 15.41], [1.061, 4.79, 9.517], [4.187, 0.811, 5.921], [7.568, 8.087, 6.023], [6.368, 3.982, 8.1], [7.666, 4.291, 5.824], [4.483, 6.19, 11.105], [9.73, 7.758, 7.504], [4.128, 2.316, 11.3], [4.166, 2.169, 8.116], [8.188, 2.008, 13.693], [9.373, 4.705, 7.758], [8.608, 2.715, 12.288], [7.753, 0.467, 13.404], [7.231, 7.315, 14.773], [4.89, 8.663, 6.376], [2.871, 3.314, 10.961], [8.713, 9.76, 13.985], [7.457, 6.978, 10.775], [1.034, 4.742, 12.23], [6.589, 9.535, 10.536], [3.679, 10.112, 8.215], [10.27, 10.38, 7.232], [7.349, 10.473, 9.441], [9.988, 9.17, 8.246], [6.169, 7.696, 6.832], [6.127, 0.39, 8.397], [6.435, 7.924, 10.098], [4.728, 5.968, 14.171], [9.416, 6.224, 5.475], [9.2, 7.764, 5.969], [9.811, 3.082, 10.01], [3.155, 6.224, 14.405], [10.069, 9.786, 13.125], [3.942, 10.451, 15.962], [1.117, 8.358, 10.314], [8.571, 9.499, 8.923], [10.389, 3.931, 8.771], [5.222, 5.423, 9.901], [7.885, 1.335, 10.113], [7.58, 4.098, 10.388], [2.884, 6.008, 10.896], [0.984, 4.574, 15.246], [9.216, 4.729, 6.128], [3.746, 9.859, 6.595], [6.428, 7.874, 8.456], [5.076, 3.48, 5.966], [2.205, 9.547, 6.054], [0.645, 10.102, 5.898], [0.906, 2.618, 6.229], [0.977, 9.071, 8.866], [0.717, 1.18, 5.427], [5.411, 2.93, 10.501], [3.995, 2.358, 6.495], [5.842, 6.102, 6.534], [2.51, 2.918, 6.103], [4.596, 0.791, 8.878], [4.101, 0.861, 10.428], [0.59, 2.769, 7.849], [10.373, 3.712, 5.552], [2.029, 8.983, 11.445], [10.183, 8.895, 5.203], [6.469, 9.645, 17.985], [4.308, 1.827, 12.792], [4.899, 7.746, 10.83], [9.753, 4.612, 21.974], [2.43, 6.133, 18.033], [1.14, 4.653, 18.571], [2.931, 3.602, 18.228], [1.004, 0.477, 22.267], [6.253, 8.386, 23.364], [2.749, 3.139, 23.367], [6.253, 9.859, 21.975], [7.892, 8.366, 13.704], [9.868, 1.85, 19.525], [6.252, 1.887, 21.782], [0.993, 0.643, 20.126], [4.229, 5.892, 20.126], [4.501, 1.842, 23.739], [1.003, 1.847, 23.74], [4.79, 0.447, 20.059], [6.17, 2.04, 19.528], [9.752, 3.141, 23.367], [2.754, 9.862, 21.981], [9.865, 7.144, 19.604], [6.25, 3.138, 23.366], [7.753, 5.87, 14.21], [1.003, 7.095, 23.74], [9.756, 8.39, 23.368], [4.4, 10.156, 18.009], [2.753, 1.89, 21.781], [4.687, 8.464, 19.495], [4.502, 0.476, 22.266], [4.5, 5.724, 22.26], [8.425, 9.209, 17.363], [6.256, 7.136, 21.777], [5.379, 1.54, 17.784], [7.998, 1.843, 23.738], [0.43, 2.778, 15.747], [8.813, 9.971, 15.571], [1.055, 9.843, 18.408], [8.004, 7.093, 23.733], [1.002, 5.729, 22.264], [6.5, 9.12, 19.973], [0.999, 4.29, 23.793], [8.148, 2.931, 19.363], [2.655, 0.763, 18.253], [4.507, 3.032, 20.157], [4.501, 4.284, 23.788], [2.716, 2.112, 19.707], [1.031, 5.882, 20.179], [9.759, 1.892, 21.783], [2.753, 8.388, 23.366], [1.069, 8.422, 19.877], [8.234, 4.208, 16.527], [10.201, 8.259, 17.756], [7.634, 0.486, 20.158], [8.001, 4.285, 23.789], [8.235, 5.827, 20.104], [9.755, 9.862, 21.98], [8.208, 8.344, 19.381], [9.913, 5.642, 18.148], [6.252, 4.609, 21.974], [2.885, 7.385, 19.579], [9.508, 2.134, 14.605], [4.504, 7.091, 23.733], [2.751, 7.139, 21.78], [9.763, 7.141, 21.78], [0.094, 2.906, 17.695], [8.001, 5.724, 22.262], [9.676, 0.317, 18.226], [2.75, 4.612, 21.978], [8.002, 0.474, 22.267], [4.505, 9.532, 23.791], [8.001, 9.534, 23.792], [1.005, 9.538, 23.797], [8.004, 4.68, 18.432], [0.981, 3.169, 19.984], [1.534, 5.56, 13.791], [1.483, 7.389, 16.221], [1.218, 9.911, 16.264], [1.106, 8.847, 13.147], [6.931, 2.77, 14.344], [5.29, 4.77, 15.106], [7.146, 4.408, 15.154], [4.648, 2.333, 15.463], [4.389, 4.517, 18.995], [5.588, 7.339, 14.485], [7.622, 7.617, 16.294], [6.061, 4.252, 18.373], [0.643, 7.186, 13.782], [4.512, 9.836, 12.445], [2.072, 1.694, 15.285], [2.793, 8.735, 17.955], [9.09, 6.141, 12.119]]}, "structure_after_r2SCAN": {"cell_angstrom": [10.5, 10.5, 29.0], "elements": "Si Si Si O O Si O Si O O O O O Si O Si O Si O O O Si O O Si O O O O O Si Si Si O Si Si O Si O O O O Si O Si O O O O O Si Si O O O Si Si O O O Si O O Si O O O O O O O O O O Hf O Hf Hf Hf O O Hf O O O O O O Hf Hf O Hf Hf O O Hf Hf O O Hf Hf Hf O O O Hf O Hf O Hf Hf O O O O O Hf O O Hf O O O O O O O O O O Hf O O O O O Hf O O Hf O O O Hf O Ga Sr O Ga O O Ga Sr Ga O O O O Sr O O Sr", "tags": "011111111000010101011101111100100011001111100111110000000001000010010111211122221121122112212122121221212111221211121122111121211211222121222221111111111111111111", "positions_angstrom": [[6.223, 4.49, 6.572], [6.11, 4.175, 9.668], [8.371, 2.784, 10.662], [4.987, 5.669, 12.474], [2.435, 9.903, 13.788], [1.944, 4.662, 10.824], [0.029, 7.25, 10.546], [2.389, 0.142, 15.262], [1.099, 4.79, 9.439], [4.187, 0.811, 5.921], [7.568, 8.087, 6.023], [6.368, 3.982, 8.1], [7.666, 4.291, 5.824], [4.48, 6.235, 11.05], [9.73, 7.758, 7.504], [4.134, 2.357, 11.284], [4.166, 2.169, 8.116], [8.088, 1.896, 13.631], [9.373, 4.705, 7.758], [8.339, 2.72, 12.248], [7.661, 0.351, 13.296], [7.298, 7.224, 14.72], [4.89, 8.663, 6.376], [2.876, 3.329, 10.894], [8.709, 9.676, 13.811], [7.395, 6.988, 10.789], [1.003, 4.736, 12.138], [6.607, 9.565, 10.533], [3.679, 10.112, 8.215], [10.27, 10.38, 7.232], [7.36, 10.491, 9.425], [9.988, 9.17, 8.246], [6.169, 7.696, 6.832], [6.127, 0.39, 8.397], [6.413, 7.961, 10.097], [4.799, 5.936, 14.09], [9.416, 6.224, 5.475], [9.2, 7.764, 5.969], [9.812, 3.138, 10.05], [3.216, 6.176, 14.287], [10.006, 9.697, 12.867], [3.984, 10.498, 15.719], [1.111, 8.296, 10.278], [8.571, 9.499, 8.923], [10.389, 3.931, 8.771], [5.177, 5.462, 9.821], [7.906, 1.382, 10.014], [7.589, 4.174, 10.32], [2.88, 6.019, 10.881], [1.017, 4.584, 15.106], [9.216, 4.729, 6.128], [3.746, 9.859, 6.595], [6.428, 7.874, 8.456], [5.076, 3.48, 5.966], [2.205, 9.547, 6.054], [0.645, 10.102, 5.898], [0.906, 2.618, 6.229], [0.977, 9.071, 8.866], [0.717, 1.18, 5.427], [5.431, 2.988, 10.521], [3.995, 2.358, 6.495], [5.842, 6.102, 6.534], [2.51, 2.918, 6.103], [4.596, 0.791, 8.878], [4.14, 0.894, 10.431], [0.59, 2.769, 7.849], [10.373, 3.712, 5.552], [2.042, 8.903, 11.385], [10.183, 8.895, 5.203], [6.733, 9.615, 17.831], [4.294, 1.901, 12.786], [4.869, 7.795, 10.785], [10.081, 4.441, 21.734], [2.713, 6.042, 17.77], [1.492, 4.532, 18.327], [3.337, 3.523, 17.969], [1.332, 0.306, 22.028], [6.581, 8.214, 23.124], [3.077, 2.967, 23.127], [6.581, 9.688, 21.735], [7.919, 8.25, 13.604], [10.203, 1.772, 19.328], [6.58, 1.715, 21.542], [1.287, 0.532, 19.91], [4.54, 5.716, 19.859], [4.829, 1.671, 23.5], [1.331, 1.676, 23.5], [5.041, 0.277, 19.844], [6.529, 1.706, 19.307], [10.081, 2.969, 23.127], [3.082, 9.691, 21.741], [10.16, 7.005, 19.373], [6.578, 2.966, 23.126], [7.78, 5.754, 14.198], [1.331, 6.924, 23.5], [10.084, 8.218, 23.129], [4.635, 10.041, 17.724], [3.081, 1.718, 21.541], [4.964, 8.288, 19.204], [4.831, 0.304, 22.026], [4.828, 5.552, 22.02], [8.67, 9.141, 17.202], [6.584, 6.964, 21.538], [5.597, 1.445, 17.564], [8.327, 1.671, 23.498], [0.187, 2.891, 15.592], [8.933, 9.881, 15.386], [1.319, 9.734, 18.249], [8.332, 6.921, 23.493], [1.33, 5.557, 22.024], [6.746, 8.888, 19.766], [1.327, 4.118, 23.553], [8.36, 2.768, 19.084], [2.938, 0.67, 18.074], [5.006, 2.956, 19.815], [4.829, 4.112, 23.548], [3.141, 2.036, 19.481], [1.352, 5.732, 19.931], [10.087, 1.72, 21.543], [3.082, 8.216, 23.127], [1.362, 8.27, 19.673], [8.736, 3.943, 16.172], [10.426, 8.179, 17.605], [7.943, 0.259, 19.95], [8.329, 4.113, 23.549], [8.58, 5.587, 19.842], [10.083, 9.69, 21.74], [8.435, 8.12, 19.167], [10.249, 5.551, 17.878], [6.58, 4.438, 21.735], [3.184, 7.226, 19.337], [9.527, 1.95, 14.338], [4.832, 6.919, 23.493], [3.08, 6.968, 21.54], [10.092, 6.97, 21.541], [0.252, 2.883, 17.592], [8.33, 5.553, 22.022], [9.939, 0.241, 18.054], [3.078, 4.44, 21.738], [8.331, 0.302, 22.027], [4.833, 9.361, 23.552], [8.329, 9.362, 23.552], [1.333, 9.366, 23.557], [8.392, 4.529, 18.14], [1.398, 3.045, 19.745], [1.572, 5.57, 13.659], [1.643, 7.312, 16.06], [1.354, 9.795, 16.137], [1.106, 8.884, 13.05], [6.909, 2.6, 14.469], [5.36, 4.72, 14.99], [7.215, 4.28, 15.177], [4.47, 2.465, 15.539], [4.888, 4.433, 18.644], [5.648, 7.295, 14.484], [7.785, 7.542, 16.208], [6.452, 4.534, 17.7], [0.709, 7.206, 13.685], [4.627, 9.948, 12.557], [1.917, 1.721, 15.263], [3.047, 8.645, 17.741], [9.072, 6.141, 12.063]]}, "run_times": ["melt and quench of 2 cells with the learned potential PET-MAD, 64 runs (162 atoms): 2,303 to 5,479 s each on 4 vCPUs (AMD EPYC, Intel Xeon).", "r²SCAN relaxation, 128 runs (162 atoms): 106 to 926 s each on 16 vCPUs (AMD EPYC, Intel Xeon).", "HSE06 single point, 4 runs (162 atoms): 407 to 569 s each on 16 vCPUs (AMD EPYC)."]}